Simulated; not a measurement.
{"formula": "ZnBr2", "space_group": "I4_1/acd", "property": "relaxed structure and ground state", "method": {"name": "BLYP", "program": "dft", "in_general": "The crystal is relaxed with density functional theory in a plane-wave PAW code, using BLYP, a GGA functional, with spin. DFT starts from a learned potential's guess (PET-MAD or PET-OMat) where that lies near the starting structure, and from the starting structure too where the guess goes far. A few collinear magnetic orders are tried wherever a moment survives, and the relaxation keeps the starting symmetry unless such an order lowers it. All this is at 0 K, for perfectly ordered crystals, without zero-point energy, spin–orbit coupling, a Hubbard U or long-range dispersion forces."}, "values": {"volume_Å3_per_atom": 43.91, "density_g_per_cm3": 2.84, "formation_energy_eV_per_atom": -0.98, "band_gap_eV": 3.32, "least_direct_gap_eV": 3.32, "magnetic_order": "none"}, "structure": {"origin_choice": 2, "cell": {"a": 13.864, "c": 21.929}, "sites": [["Zn", "32g", 0.0669, 0.1236, 0.3109], ["Br", "16d", 0, 0.25, 0.0074], ["Br", "16e", 0.1549, 0, 0.25], ["Br", "32g", 0.0596, 0.0497, 0.8749]], "relaxed_in": "BLYP", "starting_structure": "a measured one from the Crystallography Open Database", "before_relaxation": {"space_group": "I4_1/acd", "origin_choice": 2, "cell": {"a": 11.389, "c": 21.773}, "sites": [["Zn", "32g", 0.1112, 0.1243, 0.3123], ["Br", "16d", 0, 0.25, 0.0043], ["Br", "16e", 0.2366, 0, 0.25], ["Br", "32g", 0.0135, 0.0028, 0.8754]]}}, "measured": ["The calculation began from the structure of COD 8104393 (Zeitschrift für Kristallographie 166, 189, 1984)."], "notes_on_the_results": {"notes": ["Relaxed ZnBr₂: space group I4_1/acd, 48 atoms in the primitive cell, 43.91 Å³ per atom, 2.84 g/cm³", "Neighbours: Zn has 4 Br at 2.47 to 2.50 Å [ZnBr₄ tetrahedron, angles 101 to 112°]. Br1 has 2 Zn at 2.48 Å (106° apart). Br2 has 2 Zn at 2.49 Å (121° apart). Br3 has 2 Zn at 2.47 and 2.50 Å (106° apart). The shortest Zn–Zn distance is 3.96 Å.", "DFT ends in this structure both from the starting structure and from a learned potential's guess.", "Formation energy: −0.980 eV per atom, from hcp Zn (space group P6_3/mmc) and solid Br₂ (space group Cmce).", "Magnetism: no moments survive from a start with parallel spins.", "Band gap (BLYP): 3.32 eV, direct, at Γ."]}, "run_times": {"this_calculation": ["The learned potential PET-MAD, first guess at the structure, which DFT may not use (48 atoms): 23 s on 4 vCPUs (AMD EPYC).", "BLYP single point, 2 runs (48 atoms, 2×2×2 k-mesh, spin-polarised): 69 to 73 s each on 4 vCPUs (Intel Xeon).", "BLYP relaxation, 5 runs (48 atoms): from 10 s (4 k-points, 2 steps) to 85 s (2×2×2 k-mesh, 10 steps) on 16 vCPUs (Intel Xeon), summing to 2.6 min.", "BLYP single point with band energies, 2 runs (48 atoms, 2×2×2 k-mesh): 19 s (bands at 3 k-points) and 82 s (bands at 25 k-points) on 16 vCPUs (Intel Xeon).", "Together these used 79 vCPU-minutes."]}}